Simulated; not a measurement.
{"material": "amorphous Al₀.₆La₀.₄O₀.₉₁N₀.₃₉ on GaN", "family": "amorphous insulators on GaN and silicon carbide", "design": {"channel": "GaN", "host": "Al", "guest": "La", "share": 0.4, "nitrogen": 0.3}, "what": "one cell of amorphous Al₀.₆La₀.₄O₀.₉₁N₀.₃₉", "formula": "Al30La20N20O45", "method": "Quenched from the melt with the learned potential PET-MAD, which also gave the vibrations, and relaxed with its cell in r²SCAN (our DFT code). The gap with vibrations is from one snapshot, so its difference from the gap at rest is noisy. A gap is at Γ. It passes over one filled level for every 20 anions, and up to as many empty ones that are spread over fewer than ten atoms. The optical permittivity is from r²SCAN in VASP.", "check_against_measurements": {"summary": "Barriers for holes were compared with 18 photoemission values from three groups, mostly of simple oxides on GaN. A change of insulator within one group's values was 0.63 eV off, against 1.03 eV for predicting no change, but among the metal oxides alone it was hardly better than predicting no change. Barriers for electrons failed the same check (1.6 eV off, no better than no change), and oxynitrides, the interface's own dipole and the other properties are unchecked.", "properties": {"barrier for holes": {"bar": "missed, with an error in a change of 0.63 eV, where 0.5 was allowed and predicting no change gives 1.03", "least_change_taken_as_resolved": "0.65 eV"}}, "failed": {"barrier for electrons": "an error in a change of 1.63 eV, against a bar of 0.50 and 1.60 for predicting no change"}}, "known_limit": "Against 12 measured cases on GaN and SiC, ten of this method's conduction edges were within about 0.8 eV, as often high as low. MgO's was about 3 eV too low, and that of an oxide of Al and Ti 1.5 eV too high. So a change in the barrier for electrons between insulators was no better than predicting none.", "caveats": ["By our own rule, a cell is partly crystallised if its cations' strongest Bragg peak is over half a perfect crystal's. Glassy ones have 0.15 to 0.4 of it, and some lie between.", "The hybrid's gaps of these glasses can miss those of real films by about 2 eV either way. Silica's is 9.9 eV against a measured 8.9 (Afanas'ev and Stesmans, 2000), and MgO's barriers on GaN are 2.3 eV for holes and 0.1 for electrons, against a measured 1.2 and 2.8 (Supardan and colleagues, 2019)."], "quench_ps": 13.8, "partly_crystallised": false, "density_g_cm3": 4.579, "optical_permittivity_zz": 3.981, "gap_ev": {"r2scan": 2.99, "hse06": 3.787, "dielectric_dependent_pbe0": 4.522, "dielectric_dependent_pbe0_with_vibrations": 4.381}, "cations": {"Al": {"anions_around": 4.0, "median_bond_angstrom": 1.817}, "La": {"anions_around": 6.5, "median_bond_angstrom": 2.541}}, "largest_force_left_ev_angstrom": 0.029, "structure_from_learned_potential": {"lattice_angstrom": [[11.89, 0.0, 0.0], [0.0, 11.89, 0.0], [0.0, 0.0, 11.89]], "sites_fractional": [["Al", 0.959, 0.5307, 0.5231], ["O", 0.5947, 0.9285, 0.4762], ["O", 0.19, 0.086, 0.7276], ["O", 0.5542, 0.0003, 0.7181], ["N", 0.0479, 0.3711, 0.8511], ["O", 0.0839, 0.8893, 0.6504], ["Al", 0.136, 0.3764, 0.413], ["Al", 0.7162, 0.7383, 0.0581], ["N", 0.1089, 0.513, 0.4746], ["La", 0.3093, 0.2553, 0.6642], ["N", 0.2396, 0.7482, 0.4645], ["O", 0.6192, 0.4758, 0.571], ["La", 0.4985, 0.9168, 0.0678], ["La", 0.2483, 0.6309, 0.1485], ["La", 0.6193, 0.8082, 0.616], ["O", 0.8343, 0.1609, 0.907], ["O", 0.4314, 0.3497, 0.084], ["La", 0.7808, 0.1151, 0.1011], ["La", 0.0274, 0.1627, 0.8359], ["O", 0.9204, 0.008, 0.7629], ["Al", 0.4745, 0.4937, 0.0945], ["Al", 0.8703, 0.7871, 0.887], ["N", 0.8124, 0.6588, 0.1527], ["O", 0.0926, 0.0353, 0.9829], ["Al", 0.8572, 0.1763, 0.5842], ["Al", 0.4418, 0.9255, 0.7856], ["O", 0.1847, 0.1114, 0.1989], ["N", 0.2459, 0.4031, 0.3063], ["O", 0.6486, 0.6585, 0.9548], ["N", 0.4241, 0.5739, 0.2229], ["O", 0.6155, 0.4645, 0.1604], ["N", 0.3883, 0.1718, 0.321], ["La", 0.0437, 0.697, 0.7061], ["O", 0.9284, 0.5148, 0.6702], ["Al", 0.9506, 0.9543, 0.6309], ["Al", 0.1046, 0.7097, 0.9539], ["O", 0.7468, 0.6673, 0.5522], ["N", 0.4947, 0.3884, 0.3788], ["O", 0.0233, 0.6628, 0.0686], ["Al", 0.3431, 0.3039, 0.3782], ["Al", 0.5165, 0.3622, 0.5323], ["O", 0.0489, 0.244, 0.0602], ["La", 0.558, 0.247, 0.2302], ["N", 0.4986, 0.2117, 0.5786], ["N", 0.8109, 0.8121, 0.3432], ["N", 0.3344, 0.8891, 0.6785], ["Al", 0.8511, 0.7616, 0.4828], ["Al", 0.2079, 0.9736, 0.6287], ["O", 0.783, 0.3196, 0.2423], ["O", 0.0154, 0.8116, 0.8818], ["Al", 0.5133, 0.6611, 0.8949], ["Al", 0.3397, 0.7714, 0.5814], ["Al", 0.2262, 0.8862, 0.3862], ["La", 0.7547, 0.0054, 0.408], ["O", 0.4915, 0.8066, 0.8655], ["Al", 0.4904, 0.5522, 0.6366], ["N", 0.8471, 0.4726, 0.4295], ["O", 0.3872, 0.0028, 0.8991], ["Al", 0.7357, 0.2736, 0.8872], ["Al", 0.7491, 0.3922, 0.1143], ["Al", 0.3253, 0.0673, 0.2273], ["O", 0.7357, 0.1054, 0.6317], ["Al", 0.7168, 0.5436, 0.474], ["O", 0.3345, 0.9299, 0.2853], ["O", 0.6268, 0.7889, 0.1662], ["O", 0.4156, 0.089, 0.1115], ["O", 0.3376, 0.2904, 0.848], ["N", 0.393, 0.4383, 0.6014], ["O", 0.8094, 0.2131, 0.4499], ["N", 0.4607, 0.6836, 0.5645], ["N", 0.678, 0.2821, 0.0305], ["O", 0.2083, 0.7899, 0.0301], ["N", 0.2355, 0.0099, 0.4839], ["O", 0.0091, 0.3166, 0.3542], ["O", 0.931, 0.2657, 0.6707], ["La", 0.4347, 0.0398, 0.4656], ["Al", 0.5985, 0.1443, 0.6718], ["N", 0.9776, 0.687, 0.5081], ["La", 0.204, 0.9236, 0.8829], ["La", 0.0852, 0.1026, 0.3898], ["La", 0.7423, 0.5768, 0.7693], ["O", 0.9546, 0.0477, 0.1898], ["O", 0.7764, 0.7933, 0.7732], ["La", 0.2391, 0.4714, 0.8719], ["La", 0.74, 0.0016, 0.8266], ["O", 0.6501, 0.6039, 0.3515], ["O", 0.0951, 0.6674, 0.2825], ["O", 0.6257, 0.0303, 0.9938], ["O", 0.6618, 0.0825, 0.2516], ["O", 0.9549, 0.0702, 0.5368], ["O", 0.4242, 0.5738, 0.9778], ["O", 0.8009, 0.851, 0.9999], ["O", 0.8795, 0.6371, 0.8961], ["Al", 0.0655, 0.1038, 0.1086], ["Al", 0.0248, 0.3844, 0.0047], ["O", 0.5431, 0.5885, 0.7688], ["N", 0.8934, 0.4451, 0.0692], ["La", 0.2435, 0.3082, 0.1366], ["N", 0.1755, 0.6495, 0.832], ["Al", 0.9328, 0.3891, 0.7526], ["O", 0.836, 0.8829, 0.5676], ["Al", 0.8546, 0.3266, 0.3729], ["Al", 0.1074, 0.6701, 0.4322], ["La", 0.9739, 0.515, 0.2518], ["Al", 0.8934, 0.5941, 0.0369], ["N", 0.1573, 0.4652, 0.0575], ["O", 0.2211, 0.27, 0.4795], ["O", 0.7936, 0.3913, 0.816], ["O", 0.626, 0.2078, 0.8044], ["Al", 0.719, 0.7157, 0.2666], ["La", 0.4786, 0.197, 0.9468], ["O", 0.0905, 0.9075, 0.331], ["La", 0.3349, 0.5545, 0.4303], ["Al", 0.5483, 0.5127, 0.2899], ["La", 0.9686, 0.8283, 0.2041]]}, "structure_after_r2scan": {"lattice_angstrom": [[11.667, -0.396, 0.093], [-0.396, 11.854, 0.256], [0.093, 0.256, 12.051]], "sites_fractional": [["Al", 0.9631, 0.5267, 0.5299], ["O", 0.6024, 0.9354, 0.4664], ["O", 0.1814, 0.0735, 0.7375], ["O", 0.5402, 0.9888, 0.7036], ["N", 0.0411, 0.3576, 0.859], ["O", 0.0687, 0.892, 0.6294], ["Al", 0.1324, 0.3804, 0.4025], ["Al", 0.7316, 0.7503, 0.043], ["N", 0.1134, 0.5119, 0.4714], ["La", 0.3057, 0.2407, 0.6631], ["N", 0.2424, 0.7468, 0.4726], ["O", 0.6158, 0.476, 0.568], ["La", 0.4603, 0.8836, 0.0642], ["La", 0.2417, 0.6044, 0.1541], ["La", 0.6299, 0.812, 0.6088], ["O", 0.8173, 0.1471, 0.9003], ["O", 0.4336, 0.3462, 0.0794], ["La", 0.7624, 0.0853, 0.094], ["La", 0.0101, 0.1586, 0.8469], ["O", 0.9128, 0.9713, 0.7788], ["Al", 0.4814, 0.4937, 0.0852], ["Al", 0.9014, 0.8294, 0.8614], ["N", 0.8321, 0.6783, 0.1401], ["O", 0.0456, 0.0271, 0.0243], ["Al", 0.8489, 0.1795, 0.5903], ["Al", 0.4292, 0.9072, 0.7817], ["O", 0.1606, 0.1113, 0.2156], ["N", 0.2431, 0.4104, 0.2917], ["O", 0.6594, 0.6592, 0.9527], ["N", 0.434, 0.5774, 0.2055], ["O", 0.6219, 0.4649, 0.1524], ["N", 0.3792, 0.1817, 0.2966], ["La", 0.0753, 0.702, 0.7002], ["O", 0.9402, 0.5144, 0.6774], ["Al", 0.9376, 0.9524, 0.6353], ["Al", 0.1442, 0.7242, 0.9419], ["O", 0.7465, 0.6676, 0.5463], ["N", 0.4892, 0.3953, 0.3787], ["O", 0.0562, 0.6776, 0.0588], ["Al", 0.3415, 0.3113, 0.3613], ["Al", 0.512, 0.3628, 0.5315], ["O", 0.0235, 0.2463, 0.0753], ["La", 0.568, 0.259, 0.2296], ["N", 0.4979, 0.2102, 0.5778], ["N", 0.8268, 0.8096, 0.335], ["N", 0.3097, 0.8625, 0.6946], ["Al", 0.8604, 0.7614, 0.4776], ["Al", 0.2053, 0.9639, 0.6425], ["O", 0.7875, 0.3476, 0.2494], ["O", 0.0605, 0.8295, 0.872], ["Al", 0.5264, 0.6586, 0.887], ["Al", 0.3402, 0.7656, 0.5886], ["Al", 0.2285, 0.8906, 0.4056], ["La", 0.7745, 0.0067, 0.3897], ["O", 0.5026, 0.8035, 0.861], ["Al", 0.4979, 0.5494, 0.6396], ["N", 0.8459, 0.4674, 0.4413], ["O", 0.3982, 0.9976, 0.8863], ["Al", 0.7275, 0.2642, 0.8886], ["Al", 0.7569, 0.393, 0.1069], ["Al", 0.3052, 0.0644, 0.2244], ["O", 0.7327, 0.1021, 0.6548], ["Al", 0.7182, 0.5444, 0.4719], ["O", 0.3309, 0.9358, 0.296], ["O", 0.6406, 0.7945, 0.1518], ["O", 0.3509, 0.0562, 0.0866], ["O", 0.3199, 0.2596, 0.8531], ["N", 0.3917, 0.4338, 0.6079], ["O", 0.7929, 0.2099, 0.4584], ["N", 0.4597, 0.6816, 0.5696], ["N", 0.6836, 0.2711, 0.0375], ["O", 0.258, 0.8022, 0.0142], ["N", 0.254, 0.0134, 0.5012], ["O", 0.0031, 0.3066, 0.3661], ["O", 0.9282, 0.2666, 0.6764], ["La", 0.4526, 0.0509, 0.4466], ["Al", 0.5903, 0.1394, 0.6757], ["N", 0.9809, 0.6826, 0.5086], ["La", 0.2064, 0.9763, 0.9255], ["La", 0.0963, 0.1047, 0.4149], ["La", 0.7624, 0.5888, 0.7748], ["O", 0.9213, 0.0503, 0.2249], ["O", 0.7769, 0.7955, 0.7642], ["La", 0.2481, 0.4635, 0.8663], ["La", 0.7082, 0.9815, 0.833], ["O", 0.6644, 0.6013, 0.3394], ["O", 0.0931, 0.6737, 0.2814], ["O", 0.6022, 0.0121, 0.0039], ["O", 0.6519, 0.0911, 0.2567], ["O", 0.9497, 0.0806, 0.5537], ["O", 0.4313, 0.5633, 0.9643], ["O", 0.8138, 0.8693, 0.9778], ["O", 0.9007, 0.6712, 0.889], ["Al", 0.0334, 0.1121, 0.1373], ["Al", 0.021, 0.3869, 0.0086], ["O", 0.5596, 0.5924, 0.7632], ["N", 0.8974, 0.4648, 0.062], ["La", 0.2383, 0.3015, 0.1329], ["N", 0.1866, 0.635, 0.8327], ["Al", 0.9311, 0.386, 0.7585], ["O", 0.8341, 0.8835, 0.5521], ["Al", 0.8516, 0.3254, 0.3812], ["Al", 0.1091, 0.6697, 0.4282], ["La", 0.9354, 0.5354, 0.257], ["Al", 0.9187, 0.6171, 0.0255], ["N", 0.1653, 0.4561, 0.0484], ["O", 0.2248, 0.2772, 0.4707], ["O", 0.7895, 0.3875, 0.8193], ["O", 0.6093, 0.1993, 0.8101], ["Al", 0.7288, 0.7242, 0.2525], ["La", 0.4665, 0.1861, 0.9543], ["O", 0.0919, 0.912, 0.3524], ["La", 0.3365, 0.5536, 0.4438], ["Al", 0.5511, 0.5166, 0.2796], ["La", 0.9893, 0.841, 0.2038]]}, "run_times": ["r²SCAN and HSE06 on the channel's crystal in our DFT code (4 atoms): 11 s on 16 vCPUs (Intel Xeon).", "melt, quench and vibrations of the glass with PET-MAD, 6 runs (115 atoms): 1,053 to 2,786 s each on 4 vCPUs (AMD EPYC, Intel Xeon).", "r²SCAN relaxation of the glass in our DFT code, 6 runs (115 atoms): 162 to 498 s each on 16 vCPUs (AMD EPYC, Intel Xeon).", "levels of the glass in our DFT code, once with HSE06 and twice with dielectric-dependent PBE0, 6 runs (115 atoms): 382 to 1,096 s each on 16 vCPUs (AMD EPYC, Intel Xeon).", "melt and quench of the insulator on the channel with PET-MAD, 10 runs (291 atoms): 947 to 2,076 s each on 16 vCPUs (AMD EPYC).", "r²SCAN relaxation of the stack in our DFT code, 10 runs (381 atoms): 476 to 1,132 s each on 16 vCPUs (Intel Xeon)."]}